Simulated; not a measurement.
{"material": "A free film of monoclinic (P2₁/c) Hf0.5Zr0.5O2 with (-111) faces, 6 layers of cations thick, at its crystal's own lattice, bare, doped with 1 × (1 Be for Hf and 1 O vacancy) in the cell", "series": ["A free film of monoclinic (P2₁/c) Hf0.5Zr0.5O2 with (-111) faces, 6 layers of cations thick, at its crystal's own lattice, bare, doped with 1 × (a dopant's neutral group) in the cell. What changes is the dopant.", "A free film of a compound in the phase monoclinic (P2₁/c) with (-111) faces, 6 layers of cations thick, at its crystal's own lattice, bare, doped with 1 × (1 Be for the host's cation and 1 O vacancy) in the cell. What changes is the compound.", "A free film of Hf0.5Zr0.5O2, 6 layers of cations thick, with 4 in each, at its crystal's own lattice, doped with 1 × (1 Be for Hf and 1 O vacancy) in the cell. What changes is the phase and its face."], "method": "Plane-wave PAW DFT in VASP 6.6.1, with static nuclei and a 600 eV cutoff, on a neutral periodic film of Zr12Hf11BeO47 with 14 Å of vacuum and a dipole correction. It was cut from the crystal's r²SCAN+rVV10 structure (indexed on a cell of 5.107, 5.209 and 5.268 Å at 90.0°, 99.2° and 90.0°), with a face of 6.726 × 7.295 Å at 63.6°. Hf and Zr fill alternate planes, which cross the film. Energies are on a 1×2 k-mesh that is shifted off Γ. Levels are on a 2×2 one with Γ, which can miss a band's edge, and so are HSE06's energies, as differences from r²SCAN+rVV10's. One-shot HSE06 is HSE06's energy and levels on r²SCAN+rVV10's orbitals, without self-consistency. There is no vibrational energy, substrate or electrode. The cell has 24 cation sites, 4 in each layer, so the dopants aren't dilute. At each depth the learned potential PET-MAD, with an electrostatic term of ours, searched their sites and surroundings, from the undoped film's r²SCAN+rVV10 structure. The dopants stay in the named layers of cations, or for an anion beside them, and anything that only balances their charge may lie about a layer further. The middle is only 2 layers under a face's, so it isn't the bulk. It is both central layers, which dopants may share, so the sign of the vacuum's step there can depend on which the search took. A dopant may also take a Zr's place, and that Zr then takes a nearby Hf's in its layer. r²SCAN+rVV10 relaxed the lowest few, with every atom free and steps from PET-MAD, and the other functionals' values are single points on the lowest that keeps the phase, or failing that the lowest. For the solution energy the undoped film takes up 1 cation of wurtzite BeO and gives off 1 cation of monoclinic HfO2. By our own mark, a doped film keeps its phase if the bonds of the half of its cations that lie furthest from the dopants are, as vectors, within 0.16 Å of the undoped film's on average.", "known_errors": ["r²SCAN+rVV10's segregation energies, against 4 estimated from annealed surfaces (Y in ZrO2 and Al2O3, Ca in MgO and Mg in Al2O3): 143% off on average (our mark is 50%), and 3 are too large in size; 4 of 4 have the right sign. This missed our marks. Their trends across dopants, and the solution energies, are unchecked.", "The crystals' ionisation energies in HSE06, one-shot or self-consistent, against 9 from photoemission on oxides and GaN: 7% off on average (our mark is 10%), and 3 are too large in size; the changes between them are 71% off (mark 50%), and 24 of 27 go the right way. This missed our marks.", "A search with twice the effort, from another seed, found a lower form, by over 0.05 eV a cell, in 3 of 35 of the dopants' depths that keep their phase. The largest gain was 1.05 eV a cell, or 70% of their mean solution energy.", "In PBEsol, Quantum ESPRESSO's energies for each area differ from VASP's by 1.1% on average, in 82 of our bare films.", "On average over the 306 of our bare Hf0.5Zr0.5O2 films that had both, one-shot HSE06 differs from self-consistent HSE06 by 0.2% in the energy for each area, +0.05 eV (+0.6%) in the ionisation energy and +0.13 eV (+2.4%) in the gap.", "A dopant's own empty level may be further off. One-shot gaps are wider than self-consistent ones by 10% in TiO2, 32% in CeO2, and within 5% of them in our other compounds that had both.", "A doped film often has several nearly tied forms, and which is lowest can change the vacuum's step by 1 eV, or as much as its whole size."], "doubts": ["Some of these results are doubtful; see the notes after them."], "thickness_at_the_crystal's_density_nm": 1.89, "segregation_energy_eV_per_Be": {"about": "The film's energy with the dopants there, over that with them in its middle.", "in the top layer": {"r²SCAN+rVV10": -2.192, "r²SCAN": -2.03, "PBEsol": -1.916, "LDA": -2.067, "one-shot HSE06": -1.974, "methods_agree_on_the_sign": "yes"}, "in the second layer": {"r²SCAN+rVV10": -0.693, "r²SCAN": -0.538, "PBEsol": -0.575, "LDA": -0.76, "one-shot HSE06": -0.476, "methods_agree_on_the_sign": "yes"}}, "about_the_edges": "Against the vacuum beside each face. The film's own edges are its last filled and first empty levels, wherever in the film they lie.", "the_undoped_film's_own_edges_eV": {"r²SCAN+rVV10": {"top": {"ionisation_energy": 6.82, "electron_affinity": 2.87}, "bottom": {"ionisation_energy": 6.84, "electron_affinity": 2.89}, "gap": 3.95}, "one-shot HSE06": {"top": {"ionisation_energy": 7.57, "electron_affinity": 2.43}, "bottom": {"ionisation_energy": 7.59, "electron_affinity": 2.44}, "gap": 5.15}}, "about_the_sites": "Coordinations are Hoppe's effective ones, with their weighted bond lengths, and charges are Bader's. A vacancy's place is the undoped film's O site that is left over when the others are paired with the doped film's anions. Those often move so that two or more sites share the vacancy, and another of them, a few Å away, could then as well have been given.", "with_the_dopants": {"in the top layer": {"search": "PET-MAD relaxed 636 starts, of which 0 left the phase, and r²SCAN+rVV10 relaxed 1. Of PET-MAD's starts, 3 came from the forms that like dopants or hosts take.", "r²SCAN+rVV10_change_in_the_bonds_far_from_them_A": 0.01, "that_change_in_each_layer_from_the_top_A": [0.64, 0.08, 0.03, 0.01, 0.01, 0.0], "solution_energy_eV_per_Be": {"r²SCAN+rVV10": 1.077, "r²SCAN": 1.038, "PBEsol": 1.059, "LDA": 1.148, "one-shot HSE06": 1.0, "methods_agree_on_the_sign": "yes"}, "change_from_the_undoped_film_in_the_top's_vacuum_over_the_bottom's_eV": {"r²SCAN+rVV10": 0.27, "r²SCAN": 0.27, "PBEsol": 0.24, "LDA": 0.24}, "the_film's_own_edges_eV": {"r²SCAN+rVV10": {"top": {"ionisation_energy": 7.03, "electron_affinity": 3.14}, "bottom": {"ionisation_energy": 6.77, "electron_affinity": 2.88}, "gap": 3.89}, "one-shot HSE06": {"top": {"ionisation_energy": 7.79, "electron_affinity": 2.69}, "bottom": {"ionisation_energy": 7.54, "electron_affinity": 2.44}, "gap": 5.1}}, "r²SCAN+rVV10_sites": [{"what": "Be", "depth_under_the_top_layer_A": 0.23, "coordination": 3.0, "bond_A": 1.573, "bader_charge_e": 1.73}, {"what": "O vacancy", "depth_under_the_top_layer_A": -1.41, "distances_to_those_before_A": [2.57]}]}, "in the second layer": {"search": "PET-MAD relaxed 654 starts, of which 0 left the phase, and r²SCAN+rVV10 relaxed 5. Of PET-MAD's starts, 8 came from the forms that like dopants or hosts take. The others ended +0.25, +0.25, +0.30 and +0.35 eV from this one.", "r²SCAN+rVV10_change_in_the_bonds_far_from_them_A": 0.04, "that_change_in_each_layer_from_the_top_A": [0.9, 0.53, 0.14, 0.06, 0.03, 0.02], "solution_energy_eV_per_Be": {"r²SCAN+rVV10": 2.577, "r²SCAN": 2.53, "PBEsol": 2.401, "LDA": 2.455, "one-shot HSE06": 2.498, "methods_agree_on_the_sign": "yes"}, "change_from_the_undoped_film_in_the_top's_vacuum_over_the_bottom's_eV": {"r²SCAN+rVV10": -0.27, "r²SCAN": -0.27, "PBEsol": -0.24, "LDA": -0.24}, "the_film's_own_edges_eV": {"r²SCAN+rVV10": {"top": {"ionisation_energy": 6.53, "electron_affinity": 2.56}, "bottom": {"ionisation_energy": 6.82, "electron_affinity": 2.85}, "gap": 3.97}, "one-shot HSE06": {"top": {"ionisation_energy": 7.28, "electron_affinity": 2.1}, "bottom": {"ionisation_energy": 7.57, "electron_affinity": 2.39}, "gap": 5.18}}, "r²SCAN+rVV10_sites": [{"what": "Be", "depth_under_the_top_layer_A": 2.74, "coordination": 3.0, "bond_A": 1.58, "bader_charge_e": 1.74}, {"what": "O vacancy", "depth_under_the_top_layer_A": -0.6, "distances_to_those_before_A": [4.79]}]}, "in the middle": {"search": "PET-MAD relaxed 578 starts, of which 1 left the phase, and r²SCAN+rVV10 relaxed 3. Of PET-MAD's starts, 6 came from the forms that like dopants or hosts take. The others ended +0.06 and +0.17 eV from this one.", "r²SCAN+rVV10_change_in_the_bonds_far_from_them_A": 0.02, "that_change_in_each_layer_from_the_top_A": [0.04, 0.11, 0.6, 0.04, 0.01, 0.0], "solution_energy_eV_per_Be": {"r²SCAN+rVV10": 3.27, "r²SCAN": 3.068, "PBEsol": 2.975, "LDA": 3.215, "one-shot HSE06": 2.974, "methods_agree_on_the_sign": "yes"}, "change_from_the_undoped_film_in_the_top's_vacuum_over_the_bottom's_eV": {"r²SCAN+rVV10": 0.35, "r²SCAN": 0.35, "PBEsol": 0.32, "LDA": 0.32}, "the_film's_own_edges_eV": {"r²SCAN+rVV10": {"top": {"ionisation_energy": 6.82, "electron_affinity": 3.42}, "bottom": {"ionisation_energy": 6.49, "electron_affinity": 3.09}, "gap": 3.4}, "one-shot HSE06": {"top": {"ionisation_energy": 7.57, "electron_affinity": 2.91}, "bottom": {"ionisation_energy": 7.24, "electron_affinity": 2.57}, "gap": 4.67}}, "r²SCAN+rVV10_sites": [{"what": "Be", "depth_under_the_top_layer_A": 6.07, "coordination": 3.0, "bond_A": 1.562, "bader_charge_e": 1.73}, {"what": "O vacancy", "depth_under_the_top_layer_A": 6.07, "distances_to_those_before_A": [2.67]}]}}, "r²SCAN+rVV10_structure_with_the_dopants_in_the_top_layer": {"cell_A": [[6.726, 0.0, 0.0], [3.239, 6.537, 0.0], [0.0, 0.0, 31.9]], "fractional_positions": {"O": "0.7713 0.0186 0.7811; 0.0745 0.1869 0.7668; 0.3961 0.4983 0.7661; 0.8137 0.5575 0.7598; 0.4694 0.1651 0.7256; 0.0583 0.7110 0.7224; 0.4304 0.7905 0.7159; 0.7816 0.2429 0.6936; 0.1295 0.3689 0.6808; 0.7046 0.8809 0.6727; 0.3851 0.5275 0.6578; 0.1136 0.9060 0.6471; 0.7855 0.5545 0.6314; 0.3480 0.0791 0.6272; 0.7133 0.1898 0.6145; 0.0869 0.6038 0.5920; 0.4460 0.7288 0.5814; 0.0038 0.2527 0.5749; 0.6898 0.8978 0.5605; 0.4137 0.2732 0.5476; 0.0910 0.9231 0.5332; 0.6541 0.4447 0.5271; 0.0083 0.5665 0.5148; 0.3926 0.9694 0.4942; 0.7511 0.0952 0.4826; 0.3077 0.6204 0.4758; 0.9938 0.2653 0.4615; 0.7168 0.6398 0.4477; 0.3955 0.2903 0.4346; 0.9576 0.8126 0.4283; 0.3126 0.9353 0.4161; 0.6949 0.3376 0.3949; 0.0581 0.4608 0.3838; 0.6107 0.9892 0.3769; 0.3011 0.6313 0.3633; 0.0218 0.0091 0.3491; 0.7038 0.6584 0.3356; 0.2619 0.1822 0.3288; 0.6177 0.2933 0.3166; 0.0101 0.7004 0.2969; 0.3623 0.8351 0.2861; 0.9143 0.3610 0.2797; 0.5961 0.0019 0.2562; 0.3281 0.3627 0.2458; 0.0202 0.0353 0.2360; 0.5606 0.5448 0.2328; 0.9358 0.6744 0.2189", "Zr": "0.7454 0.2810 0.7568; 0.7079 0.8494 0.7402; 0.0272 0.6709 0.6541; 0.9850 0.2170 0.6424; 0.3325 0.0351 0.5569; 0.2914 0.5859 0.5430; 0.6365 0.4026 0.4578; 0.5943 0.9522 0.4444; 0.9411 0.7719 0.3590; 0.8978 0.3239 0.3458; 0.2390 0.1388 0.2635; 0.1903 0.6893 0.2459", "Hf": "0.1634 0.3914 0.7457; 0.5022 0.2199 0.6637; 0.4645 0.7689 0.6519; 0.8052 0.5883 0.5648; 0.7669 0.1374 0.5514; 0.1115 0.9555 0.4658; 0.0698 0.5058 0.4526; 0.4152 0.3227 0.3676; 0.3786 0.8685 0.3529; 0.7266 0.6885 0.2643; 0.6793 0.2470 0.2553", "Be": "0.2943 0.6952 0.7381"}}, "notes_on_the_results": {"doubts": ["With the dopants in the second layer, the O vacancy has ended at or partly at the top face, so the values there include its own segregation."]}, "run_times": ["a crystal's r²SCAN+rVV10 relaxation in VASP, with steps from PET-MAD, 2 runs (12 atoms): 255 to 473 s each on 16 vCPUs (AMD EPYC).", "a search of the faces with the learned potential PET-MAD, 2 runs (72 atoms): 281 to 416 s each on 16 vCPUs (AMD EPYC, Intel Xeon).", "a film's r²SCAN+rVV10 relaxation in VASP, with steps from PET-MAD, 10 runs (71 to 72 atoms): 713 to 1,690 s each on 16 vCPUs (AMD EPYC, Intel Xeon).", "a search of the dopants' sites with the learned potential PET-MAD, 12 runs (71 atoms): 174 to 367 s each on 32 vCPUs (AMD EPYC, Intel Xeon).", "a search of the dopants' sites with the learned potential PET-MAD, 3 runs (71 atoms): 80 to 167 s each on 8 vCPUs (AMD EPYC).", "a film's single points in VASP, in r²SCAN+rVV10, r²SCAN, PBEsol and the LDA, with Bader's charges by critic2, 4 runs (71 to 72 atoms): 1,336 to 2,666 s each on 16 vCPUs (AMD EPYC, Intel Xeon).", "a film's one-shot HSE06 single point in VASP, after one in r²SCAN+rVV10, 4 runs (71 to 72 atoms): 952 to 1,991 s each on 32 vCPUs (AMD EPYC, Intel Xeon).", "a crystal's single points in VASP, in r²SCAN+rVV10, r²SCAN, PBEsol and the LDA, with Bader's charges by critic2, 2 runs (4 to 12 atoms): 53 to 233 s each on 8 vCPUs (AMD EPYC).", "a crystal's one-shot HSE06 single point in VASP, after one in r²SCAN+rVV10, 3 runs (4 to 12 atoms): 38 to 269 s each on 8 vCPUs (AMD EPYC).", "a crystal's r²SCAN+rVV10 relaxation in VASP, with steps from PET-MAD (4 atoms): 88 s on 8 vCPUs (AMD EPYC).", "a crystal's single points in VASP, in r²SCAN+rVV10, r²SCAN, PBEsol and the LDA, with Bader's charges by critic2 (12 atoms): 176 s on 16 vCPUs (AMD EPYC)."]}